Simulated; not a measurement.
{"formula": "V4Mn2Ga3C3", "space_group": "C2/c", "property": "magnetic ground state among collinear orders", "method": {"name": "r²SCAN", "program": "dft", "known_error": "On metals of V to Ni other than oxides and halides in our tests, it told rightly whether a magnet has a net moment or is an antiferromagnet in 82 of 96, made strong magnets' net moments 14% too large on average, and gave moments to 13 of 22 that have no magnetic order. Its competing phases and elements may have used any of our builds. Put on one zero, their energies agreed within 0.13 meV per atom in nine of ten, but about one magnetic run in fifty ended in another state."}, "notes": ["The moments are spins alone, and a site's is that within a sphere whose radius is about 0.4 of its atom's shortest bond.", "A label such as V1 counts that element's sites, in the structure's order.", "Moments that are too large can reverse the polarisation's sign, as they do in iron.", "In our tests r²SCAN made most magnetic metals' net moments too large, a few by over half. A weak moment can be several times too large, and even a large one may not be real."], "caution": "Some of these results are doubtful; see the notes after them.", "structure": {"cell": {"a": 8.746, "b": 5.035, "c": 13.134, "beta": 103.03}, "sites": [["V", "8f", 0.1118, 0.0873, 0.085], ["V", "8f", 0.2231, 0.082, 0.4149], ["Mn", "8f", 0.0512, 0.4179, 0.9093], ["Ga", "4e", 0, 0.9227, 0.25], ["Ga", "8f", 0.1686, 0.4158, 0.2505], ["C", "4c", 0.25, 0.25, 0], ["C", "8f", 0.0842, 0.2476, 0.5001]], "relaxed_in": "r²SCAN", "starting_structure": "a calculated one from the Open Quantum Materials Database"}, "values": {"magnetic_order": "ferromagnetic", "kind_of_order_is_decided_in_this_method": true, "net_moment_μB_per_formula_unit": 5.28, "magnetisation_T": 0.44, "site_moments_μB": {"V1": -0.04, "V2": -0.03, "Mn": 2.72, "Ga1": -0.04, "Ga2": -0.05, "C1": -0.04, "C2": -0.06}, "spin_polarisation_at_fermi_level_percent": -31, "list_of_orders": [{"order": "parallel spins", "energy_meV_per_magnetic_atom": 0}, {"order": "spins opposed in all of the Mn–Mn pairs at 2.85 Å, none at 4.08 Å and none at 4.11 Å", "energy_meV_per_magnetic_atom": 41}, {"order": "spins opposed in none of the Mn–Mn pairs at 2.85 Å, all at 4.08 Å and none at 4.11 Å", "energy_meV_per_magnetic_atom": 64}, {"order": "spins opposed in all of the Mn–Mn pairs at 2.85 Å, all at 4.08 Å and none at 4.11 Å", "energy_meV_per_magnetic_atom": 110}]}, "ground_state": {"method": "r²SCAN", "program": "dft", "energy_above_hull_meV_per_atom": 46}, "notes_on_the_results": {"notes": ["By their coarse meshes of k-points, the list's energies can be several meV off.", "The polarisation is averaged over about 0.1 eV, and is negative since it favours the minority spin.", "This is the lowest state found from 11 collinear starts. The list's distances and energies, per Mn, are from rougher runs with fewer k-points, on the structure relaxed from parallel spins. With the two compared states relaxed and with the full k-points, the best other state lies 33 meV per Mn higher. The list leaves out further states, from +113 up."]}}